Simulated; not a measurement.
{"formula": "Cu2ZnTiS4", "space_group": "I-42m", "property": "refractive index and optical absorption", "method": {"name": "r²SCAN by independent particles, moved to HSE06's gap, without excitons, local fields, phonons or spin–orbit coupling", "program": "dft", "known_error": "In our tests on 54 crystals with direct gaps over 1.2 eV, it missed the refractive index measured below the gap by 3% on average, while Abbe numbers were about a quarter too high, and absorption near the edge was often only half the measured."}, "notes": ["The onsets share the error of HSE06's gap. In our tests on nine compounds of Cu with an early transition metal, HSE06 was usually too wide, by 0.3 eV on average, and in two such oxides of Ag it was within 0.25.", "Coordinates of k are in the reciprocal axes of the conventional cell.", "The remaining notes are on the crystal's structure and ground state.", "r²SCAN puts Cu's and Ag's filled d levels too high, so such a compound's gap is typically 0.6 to 1.1 eV too narrow, and can close."], "caution": "Some of these results are doubtful; see the notes after them.", "values": {"refractive_index_at_long_wavelengths": 2.91, "electronic_permittivity": 8.48, "refractive_index_at_589_nm": 3.62, "refractive_index_at_589_nm_by_polarisation": {"across c": 3.45, "along c": 3.94}, "birefringence_at_long_wavelengths": 0.176, "birefringence_at_589_nm": 0.487, "abbe_number": null, "onset_of_direct_absorption_at_1_per_μm_eV": 1.92, "onset_above_band_gap_eV": 0.27, "onset_of_direct_absorption_at_10_per_μm_eV": 2.33, "direct_absorption_at_589_nm_per_μm": 3.5, "efficiency_of_an_ideal_solar_cell_0.5_μm_thick_by_direct_absorption_percent": 20.3}, "structure": {"cell": {"a": 5.353, "c": 10.512}, "sites": [["Cu", "4d", 0, 0.5, 0.25], ["Zn", "2a", 0, 0, 0], ["Ti", "2b", 0, 0, 0.5], ["S", "8i", 0.2464, 0.2464, 0.3727]], "relaxed_in": "r²SCAN", "starting_structure": "a calculated one from the Alexandria database"}, "ground_state": {"method": "r²SCAN", "program": "dft", "energy_above_hull_meV_per_atom": 37, "magnetic_order": "none"}, "notes_on_the_results": {"notes": ["Every transition is moved up by 0.88 eV, which makes the least direct gap 1.87 eV, as in HSE06. The band gap in HSE06 is 1.65 eV, and without phonons nothing is absorbed between the two.", "The transition across r²SCAN's least direct gap, at the zone-boundary point k = (0, 0, 1), is weak: its Kane energy 2|p|²/m is 0.04 eV, as a mean over polarisations (0.06 across c and 0.00 along c). That is summed over the 2 transitions within about 0.03 eV of the lowest. The first transition at that point whose mean Kane energy is 1 eV or more lies 0.88 eV higher.", "Some polarisation reaches 1 per μm at 1.90 eV, and at 2.01 eV all of them do, a spread of 0.11 eV. By axis, it is first reached at 1.90 eV across c and 2.01 eV along c.", "Up to 9 eV, the mean ε₂, smoothed, has peaks of 13 at 3.4 eV, 3.9 at 5.1 eV and 6.9 at 7.0 eV.", "Light of 589 nm lies above the direct gap, so the index there is the real part of a complex one, which we haven't tested and which can change fast with the wavelength. The mean index rises by 0.5284 from 656 to 486 nm, for an Abbe number of 5.0, which doesn't count, since the crystal absorbs at or near those wavelengths.", "Sunlight (AM1.5G) offers 24.0 mA/cm² above the band gap of 1.65 eV, of which a film 500 nm thick on a mirror, with no reflection at its front, absorbs 16.5 by direct transitions. With only the radiative loss of a perfect absorber with that gap, a film's efficiency would be 20.3%."]}, "run_times": {"this_property": ["HSE06 single point with band energies (8 atoms, 5×5×5 k-mesh, bands at 4 k-points): 54 s on 16 vCPUs (AMD EPYC).", "r²SCAN single point with independent-particle optics, 2 runs (8 atoms, 200 k-points): 17 s (1 k-point for the optics, 17 empty bands) and 3.0 min (36 empty bands) on 4 vCPUs (AMD EPYC).", "Together these used 28 vCPU-minutes."]}}